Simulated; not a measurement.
{"formula": "Ba2ScTaO6", "space_group": "Fm-3m", "property": "point defect", "of": {"defect": "Ni on Sc's site"}, "method": {"name": "r²SCAN supercell at one k-point, searched from several starting structures in PBEsol, corrected for its size, and set against HSE06's band edges", "program": "VASP 6.6.1, with our DFT code for the band edges and the permittivity, and pydefect 0.10.1 for the correction", "known_error": "Twenty-nine levels of Ti to Cu, nearly all in tetrahedral semiconductors, were 0.2 eV from measured ones on average, but both in gaps of over 3.5 eV were 0.8 too high; formation energies were 0.5 eV off for Schottky and Frenkel pairs, nearly all in halides, and a like calculation of neutral oxygen vacancies was 0.8 eV off."}, "notes": ["The band edges are HSE06's, by our DFT code, 4.7 eV apart. Aligned by the mean electrostatic potential, HSE06's valence-band top lies 0.72 eV below r²SCAN's, and its conduction-band bottom 0.35 eV above r²SCAN's, whose gap is 3.59 eV with the supercell's settings. These values leave out spin–orbit coupling, which narrows the ground state's gap by 0.07 eV. Unless it is said below, a deep level stays put while those edges move, so its depth changes by that edge's shift.", "The remaining notes are on the crystal's structure and ground state.", "In a wide-gap oxide of Ti, V, Nb, Ta, Mo or W, the gap in r²SCAN is typically 0 to 15% below the measured edge of absorption, by our tests."], "caution": "Some of these results are doubtful; see the notes after them.", "values": {"stable_charges": null, "transition_levels": null, "formation_energy_with_fermi_level_at_valence_band_top_eV": null, "formation_energy_with_fermi_level_in_mid_gap_eV": null}, "structure": {"cell": {"a": 8.237}, "sites": [["Ba", "8c", 0.25, 0.25, 0.25], ["Sc", "4a", 0, 0, 0], ["Ta", "4b", 0.5, 0.5, 0.5], ["O", "24e", 0.2574, 0, 0]], "relaxed_in": "r²SCAN", "starting_structure": "a calculated one from the Materials Project"}, "ground_state": {"method": "r²SCAN", "program": "our DFT code", "energy_above_hull_meV_per_atom": 0, "magnetic_order": "none"}, "notes_on_the_results": {"notes": ["Charges from +3 to −3 were calculated, in a supercell of 60 atoms whose images lie 10.1 Å apart. There, at one mean-value k-point, away from Γ, VASP relaxed 34 defect structures with PBEsol, and then, with r²SCAN, the best at each charge that the defect held. A relaxation stops, often at its first step in the second functional, once it is predicted to gain under 4 meV more in the first or 8 meV in the second, and that gain is counted. One that runs out of steps may have up to 50 meV left. The size correction (after Kumagai and Oba) uses a static permittivity of 38.", "The defect's levels aren't settled, since at a charge of −3 a run didn't finish or didn't settle.", "The study goes on without counting those runs of the defect, so none of the numbers below is settled. As the Fermi level rises through the gap, the defect's charge goes from +3 to +1, then −1, then −2. (+3/+1) lies 0.76 eV above the valence-band top and 3.90 eV below the conduction-band bottom. It takes more than one electron at once (negative U), and there the charge +2 lies 1.29 eV higher. (+1/−1) lies 1.22 eV above the valence-band top and 3.44 eV below the conduction-band bottom. It takes more than one electron at once (negative U), and there the charge 0 lies 0.11 eV higher. (−1/−2) lies 4.66 eV above the valence-band top and 0.00 eV below the conduction-band bottom.", "At a charge of −1, with two unpaired electrons and 83% of the atoms' spin on one Ni, it has 6 O at 2.13 Å, where Sc had 6 O at 2.12 Å. At a charge of −2, with one unpaired electron and 69% of the atoms' spin on one Ni, it has 6 O at 2.13 to 2.28 Å, where Sc had 6 O at 2.12 Å. At a charge of +1, it has 6 O at 1.99 Å, where Sc had 6 O at 2.12 Å. At a charge of +3, it has 6 O at 1.86 to 2.00 Å, where Sc had 6 O at 2.12 Å, and lies 0.3 Å off the site, and 2 O atoms have moved 0.8 Å towards the defect's site, and two O have formed a bond of 1.47 Å.", "Formation energy, not settled: −0.18 eV with the Fermi level in mid-gap (−1.81 eV at the valence-band top and −2.51 eV at the conduction-band bottom), under the conditions of growth that favour the defect most, with chemical potentials, counted from the elements at 0 K, of −1.23 eV for Ni and −8.45 eV for Sc, in equilibrium with solid BaNiO₃ from the Materials Project and solid Ba₃NiTa₂O₉. Where the energy is below zero, the defect would form until it had moved the Fermi level.", "At a charge of +1 the defect can capture an electron from the conduction-band bottom, which frees 3.32 eV. Its luminescence isn't settled, since its levels aren't, so these numbers are only for information. The atoms then move, by 1.5 amu^½ Å in mass-weighted distance, and give 0.92 eV to phonons, so the emission peaks at 2.41 eV. Of that relaxation, 0.30 eV is the correction for the cell's size, mostly for the ions' polarisation beyond it. The motion and its forces are only those within the cell. By the forces that set off that motion, the phonons' mean energy is 66 meV, and so the Huang–Rhys factor is 14. That makes the band 0.58 eV wide at half its height in the cold, and 0.63 eV at 300 K. The two states' parabolas cross 1.6 eV up, which is the classical barrier to capture without light. Any error in HSE06's gap passes into these energies. This capture is at the level (+1/0), 1.33 eV above the valence-band top and 3.32 eV below the conduction-band bottom. That isn't among the levels above, since the state at a charge of 0 misses being stable by 0.11 eV where it comes nearest. In that state, with one unpaired electron and 73% of the atoms' spin on one Ni, it has 6 O at 2.00 to 2.14 Å, where Sc had 6 O at 2.12 Å.", "At a charge of −3 at least one starting structure didn't settle, or rearranged the whole cell, and is left out. Where Ni has a partly filled d or f shell, its levels are less sure, since r²SCAN misplaces such a shell. That near the conduction-band bottom, and at so high a charge, (−1/−2) may not lie in the gap at all, given the error of the correction for the cell's size.", "No charge more positive than +3 was calculated, though it may reach one, so a level may be missing, and the formation energy too high. Only the nearest neighbours are listed, so longer bonds may be left out."]}, "run_times": {"this_property": ["Our DFT code, HSE06 single point (10 atoms, 4×4×4 k-mesh): 11 s on 16 vCPUs (AMD EPYC).", "Our DFT code, r²SCAN single point with band energies (10 atoms, 5×5×5 k-mesh, bands at 4 k-points): 7 s on 4 vCPUs (AMD EPYC).", "Our DFT code, r²SCAN DFPT Γ-point phonons, permittivity and Born charges with their ground state (10 atoms, 4×4×4 k-mesh, further k-points of its own for the field's response): 33 s on 4 vCPUs (AMD EPYC).", "pydefect, finite-size charge corrections, 38 runs: 2 to 5 s each on 4 vCPUs, summing to 1.8 min.", "Its runs, timed or not, include those on the perfect crystal, and any on an element, but not those behind its hull of competing phases."]}}